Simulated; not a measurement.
{"conductor": "OsSi (CsCl type)", "space_group": "Pm-3m (221)", "shape": "a free-standing wire along [110]", "atoms_in_the_bare_cut's_repeat": "Os4Si4", "nominal_diameter_nm_at_r²SCAN's_lattice": 0.56, "series": ["The wires of OsSi (CsCl type) along [110]"], "about": "The ballistic conductance counts the channels that are open along the current, with the atoms at rest. It's the most that this perfect periodic structure could pass, with ideal contacts, and isn't a resistivity: a real line conducts far less once it's longer than a mean free path, and roughness can scatter its surface's states most.", "method": "Plane-wave PAW DFT in VASP, in r²SCAN, PBEsol and RPBE, at 450 eV, with the datasets Si and Os, about 11 Å of vacuum and no dipole correction. The structure is r²SCAN's, and in PBEsol and RPBE it's scaled evenly to that method's own bulk volume, without being relaxed again. The self-consistent run, which gives the work function, has a Gaussian smearing of 0.06 eV, and k-points that span 60 Å or more. In its fixed potential we took the bands and their slopes at 76 k-points in r²SCAN, on a mesh that is 6 times as fine near the Fermi level. Our own script then continued each level linearly across its cell of that mesh, found the chemical potential at 300 K, and averaged the number of open channels over the electrons' energies. The bulk's values are calculated likewise, along the same direction. The nominal diameter and cross-section are those of a cylinder that holds the conductor's atoms at the bulk's mean volume for an atom. The excess energy is at 0 K, over as much of the bulk crystal as its atoms make. 1 fΩ m² is 10⁻¹⁵ Ω m², and one quantum is 77.5 µS.", "structure_found_by": "Of the round cuts of about this diameter through the crystal, we took the one that breaks the fewest bonds for its girth and keeps near the formula, by a count of bonds and not by DFT. It keeps r²SCAN's bulk lattice along its axis, in the shortest repeat. PBEsol relaxed all its atoms, both as cut and from a shaken start with no symmetry. The shaken one ended no lower, to within 5 meV, so r²SCAN then relaxed the other. Longer repeats and other packings weren't searched, so it needn't be the lowest form, and a real wire might reconstruct or break up. r²SCAN's relaxation has 0.1 eV of smearing, and k-points that span 80 Å or more. With those it also tried a start with parallel moments and one with mixed signs. The cell is 0.083 eV lower with moments, so it was relaxed again with them, and the other methods start from those. Each method's final run also started from larger moments, whose state is taken, with no further relaxation, if it's over 3 meV lower. r²SCAN was also searched again with its final run's settings, from parallel and mixed moments, and the lowest settled state is taken if it's over 3 meV lower, in that method alone and with no further relaxation. Another magnetic order may be lower still.", "tests": "Our sums gave free electrons' exact conductance within 1% in one, two and three dimensions, but they can miscount at a node or a small gap, usually upwards, unless the mesh there is very fine. Several metals' bulk conductances are within about 1% of those that a second code, our DFT code, gave by another method, and CoSi's and CuAl2's within 3%. A finer mesh moved most tested bulks' by at most about 1%. In six wires, of Cu, Ru, Mo, NiAl, CoSi and NbAs, a cutoff of 600 eV, 5 Å more vacuum or denser k-points in the self-consistent run moved r²SCAN's conductance by at most 1.3%, its excess energy by 0.2% and its work function by 0.09 eV (2%). Two other settings matter more. ", "lab_check": "The conductance hasn't been checked against measurements. The work functions missed our check, on 24 clean faces of ten elements, in films of 1.5 nm or more, against Derry, Kern and Worth's recommended values (as arXiv:1902.07811 quotes them). On average r²SCAN's were 0.28 eV (5.9%) off, PBEsol's 0.20 eV (4.2%) and RPBE's 0.41 eV (8.7%), mostly too low, where our mark was 5%. Their changes between faces were 38 to 43% off, against a mark of 35%, though about 89% had the right sign.", "doubts": ["Some of these results are doubtful; see the notes after them."], "results": {"r²SCAN": {"ballistic_conductance_along": {"[110]": {"in_quanta_of_2e2_over_h": 2.24, "per_area_of_the_cross_section_per_fOhm_m2": 0.711, "the_bulk's_per_fOhm_m2": 0.457, "over_the_bulk's": 1.56, "quanta_with_the_chemical_potential_shifted_by_eV": {"-0.2": 2.18, "-0.1": 1.77, "+0.1": 2.54, "+0.2": 2.73}, "percent_in_the_up_spin": 45, "conductivity_over_the_bulk's_if_all_states_had_one_lifetime": 0.674}}, "density_of_states_at_the_chemical_potential_per_eV_and_atom_of_the_conductor": 0.362, "the_bulk's_density_of_states": 0.127, "work_function_eV": 4.92, "excess_energy_eV_per_atom": 1.497, "excess_energy_per_nominal_surface_J_m2": 2.63, "moments_in_the_atoms'_spheres_muB": {"least": -0.01, "most": 0.61, "sum": 2.3}}, "PBEsol": {"lengths_scaled_by": 0.9995, "ballistic_conductance_along": {"[110]": {"in_quanta_of_2e2_over_h": 3.18, "per_area_of_the_cross_section_per_fOhm_m2": 1.01, "the_bulk's_per_fOhm_m2": 0.47, "over_the_bulk's": 2.14, "quanta_with_the_chemical_potential_shifted_by_eV": {"-0.2": 2.43, "-0.1": 3.62, "+0.1": 2.52, "+0.2": 3.28}, "percent_in_the_up_spin": 42, "conductivity_over_the_bulk's_if_all_states_had_one_lifetime": 0.793}}, "density_of_states_at_the_chemical_potential_per_eV_and_atom_of_the_conductor": 0.911, "the_bulk's_density_of_states": 0.135, "work_function_eV": 4.88, "excess_energy_eV_per_atom": 1.616, "excess_energy_per_nominal_surface_J_m2": 2.85, "moments_in_the_atoms'_spheres_muB": {"least": 0.0, "most": 0.44, "sum": 1.74}}, "RPBE": {"lengths_scaled_by": 1.0104, "ballistic_conductance_along": {"[110]": {"in_quanta_of_2e2_over_h": 2.63, "per_area_of_the_cross_section_per_fOhm_m2": 0.816, "the_bulk's_per_fOhm_m2": 0.481, "over_the_bulk's": 1.7, "quanta_with_the_chemical_potential_shifted_by_eV": {"-0.2": 2.6, "-0.1": 3.41, "+0.1": 2.82, "+0.2": 2.62}, "percent_in_the_up_spin": 41, "conductivity_over_the_bulk's_if_all_states_had_one_lifetime": 0.728}}, "density_of_states_at_the_chemical_potential_per_eV_and_atom_of_the_conductor": 0.627, "the_bulk's_density_of_states": 0.145, "work_function_eV": 4.77, "excess_energy_eV_per_atom": 1.301, "excess_energy_per_nominal_surface_J_m2": 2.24, "moments_in_the_atoms'_spheres_muB": {"least": 0.0, "most": 0.52, "sum": 1.94}}, "PBEsol+SOC": {"no_result": "It's magnetic in PBEsol, and we added spin–orbit coupling only where there are no moments."}}, "agreement_on_the_conductance_per_area": {"[110]": {"range_across_methods_as_percent_of_their_mean": 35, "it_is": "above the bulk's in every method"}}, "inside_the_wire": {"about": "In r²SCAN. The shares of the conductance along [110] weigh each state by its projections on the atoms' spheres, which favour d orbitals.", "a_bond_joins_atoms_of_the_ideal_cut_within_A": 3.05, "percent_of_the_bulk's_bonds_lost": 46, "mean_change_in_a_bond's_length_percent": -1.1, "widest_distance_across_between_nuclei_A": 4.1, "percent_of_atoms_that_lost_a_bond": 100, "percent_of_the_conductance_on_those": 100}, "structure_in_r²SCAN": {"repeat_A": [[4.1573, 0.0, 0.0]], "currents'_directions": {"[110]": [1.0, 0.0, 0.0]}, "atoms_A": [["Si", 2.079, 2.463, 6.256], ["Os", 0.0, 3.017, 7.62], ["Si", 0.0, 5.487, 6.256], ["Os", 2.079, 4.933, 7.62], ["Os", 0.0, 3.386, 5.021], ["Si", 2.079, 2.618, 8.643], ["Os", 2.079, 4.564, 5.021], ["Si", 0.0, 5.332, 8.643]], "their_moments_muB": [-0.01, 0.53, -0.01, 0.53, 0.6, 0.02, 0.6, 0.02]}, "notes_on_the_results": {"doubts": ["It has moments in r²SCAN, unlike the bulk in these runs. r²SCAN tends to overestimate a metal's moments, so they may be too large or spurious."]}, "run_times": ["r²SCAN relaxation of a bulk crystal, in VASP, 2 runs (2 atoms): 11 to 23 s each on 16 vCPUs (AMD EPYC, Intel Xeon).", "r²SCAN bands of a bulk crystal, in VASP (2 atoms): 184 s on 16 vCPUs (Intel Xeon).", "PBEsol relaxation of a bulk crystal, in VASP, 2 runs (2 atoms): 5 to 8 s each on 16 vCPUs (AMD EPYC).", "PBEsol bands of a bulk crystal, in VASP (2 atoms): 75 s on 16 vCPUs (AMD EPYC).", "RPBE relaxation of a bulk crystal, in VASP, 2 runs (2 atoms): 6 to 12 s each on 16 vCPUs (AMD EPYC).", "RPBE bands of a bulk crystal, in VASP (2 atoms): 102 s on 16 vCPUs (AMD EPYC).", "PBEsol bands with spin–orbit coupling of a bulk crystal, in VASP (2 atoms): 356 s on 16 vCPUs (AMD EPYC).", "PBEsol relaxation of a wire, in VASP, 2 runs (8 atoms): 164 to 245 s each on 16 vCPUs (AMD EPYC).", "r²SCAN relaxation of a wire, in VASP, 2 runs (8 atoms): 243 to 703 s each on 16 vCPUs (AMD EPYC).", "r²SCAN single point of a wire, in VASP, 5 runs (8 atoms): 177 to 509 s each on 16 vCPUs (AMD EPYC, Intel Xeon).", "r²SCAN relaxation of a wire, in VASP, which ended unfinished (8 atoms): 680 s on 16 vCPUs (Intel Xeon).", "r²SCAN bands of a wire, in VASP (8 atoms): 1,838 s on 16 vCPUs (AMD EPYC).", "r²SCAN single point of a bulk crystal, in VASP (2 atoms): 77 s on 16 vCPUs (AMD EPYC).", "PBEsol bands of a wire, in VASP (8 atoms): 371 s on 16 vCPUs (Intel Xeon).", "PBEsol single point of a wire, in VASP (8 atoms): 88 s on 16 vCPUs (Intel Xeon).", "PBEsol single point of a bulk crystal, in VASP (2 atoms): 28 s on 16 vCPUs (Intel Xeon).", "RPBE bands of a wire, in VASP (8 atoms): 419 s on 16 vCPUs (Intel Xeon).", "RPBE single point of a wire, in VASP (8 atoms): 83 s on 16 vCPUs (Intel Xeon).", "RPBE single point of a bulk crystal, in VASP (2 atoms): 40 s on 16 vCPUs (AMD EPYC)."]}